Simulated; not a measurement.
{"formula": "ZrCoP", "space_group": "Pnma", "property": "orbital make-up of the electronic states", "method": {"name": "r²SCAN, with Löwdin's projections of the states", "program": "our DFT code", "known_error": "In our tests on 61 crystals, our DFT code and VASP agreed within 0.05 eV on a centre and 1 point on a share nine times in ten, but another choice of orbitals often changes a share by 10 to 60% of itself, and typically moves a centre by 0.1 eV, or by 0.3 for an early metal's d and 0.7 for a metal's p."}, "notes": ["Our DFT code projects the states on free atoms' orbitals, made orthogonal by Löwdin's method, and our own script averages over energy, so counts and shares are approximate.", "A shell's centre is the mean energy of the middle 80% of its filled states, over all its element's atoms, and its marks are the means around their 10% and 90% points. Its count includes its share of the bonds, so a formally empty shell has one too.", "Energies are from the Fermi level, and states are counted down to −12 eV, or −17 for Zr 4d and P 3p. A shell may have gaps between its marks, so its centre is a mean and needn't be a level. Weight in a distant band can pull a mark far out, and the centre too.", "Densities of states are of both spins, and are converged to about 5%, except beside narrow peaks and in dips. Those at the Fermi level are averaged over about 0.1 eV, so beside a steep edge they take in its tail.", "The rest of the states lies in shells that aren't named, such as most elements' outer s, or in no orbital, as between the atoms. Most metals' empty p shells aren't projected on, so their neighbours' counts and shares take in part of that weight."], "values": {"filled_shells": {"Zr 4d": {"electrons_per_atom": 3.3, "centre_eV": -3.06, "lower_mark_eV": -8.0, "upper_mark_eV": -0.7}, "Co 3d": {"electrons_per_atom": 8.0, "centre_eV": -2.0, "lower_mark_eV": -4.3, "upper_mark_eV": -0.7}, "P 3p": {"electrons_per_atom": 3.7, "centre_eV": -5.04, "lower_mark_eV": -6.7, "upper_mark_eV": -2.7}}, "states_at_the_fermi_level_per_eV_per_atom": 0.14, "mean_states_per_eV_per_atom_in_ranges_from_the_fermi_level": {"−1.5 to 0 eV": 0.94, "−0.3 to 0 eV": 0.41, "0 to 0.3 eV": 0.13, "0 to 1.5 eV": 0.5}, "shares_at_the_fermi_level_percent": {"Co 3d": 61, "Zr 4d": 28, "P 3p": 7, "the rest": 4}, "states_at_the_fermi_level_per_eV_per_atom_of_its_element": {"Zr 4d": 0.12, "Co 3d": 0.26, "P 3p": 0.03}}, "structure": {"cell": {"a": 6.317, "b": 3.685, "c": 7.108}, "sites": [["Zr", "4c", 0.0174, 0.25, 0.1844], ["Co", "4c", 0.1369, 0.25, 0.5605], ["P", "4c", 0.2759, 0.25, 0.8889]], "relaxed_in": "r²SCAN", "starting_structure": "a calculated one from the Materials Project"}, "ground_state": {"method": "r²SCAN", "program": "our DFT code", "energy_above_hull_meV_per_atom": 0, "magnetic_order": "none"}, "notes_on_the_results": {"notes": ["Within 1.5 eV of the Fermi level the density of states, per eV and atom and averaged over about 0.1 eV, is highest (1.92) at −1.40 eV. It stays above half of that from −1.63 to −0.98 eV. Within 1.5 eV of the Fermi level it is lowest (0.099) at +0.10 eV."]}, "run_times": {"this_property": ["Our DFT code, r²SCAN single point with density of states (12 atoms, 300 k-points, 1,980-point k-mesh for the density of states): 23 s on 16 vCPUs (AMD EPYC)."]}}